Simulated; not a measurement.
{"formula": "Rh2SnSb", "space_group": "Pmc2_1", "property": "optical response and colour of a metal", "method": {"name": "r²SCAN", "program": "dft", "known_error": "In our tests on 21 metals, its reflectance near 633 nm missed the measured one by 4 percentage points in the median, but by 19 to 28 in copper, TiN and AuAl₂, and in an earlier test by 38 in VN."}, "notes": ["The spectrum is that of independent particles, without local fields or spin–orbit coupling. The free electrons' damping isn't calculated, but taken as 0.1 eV. The transitions between bands are smeared by 0.1 eV, and their lifetimes, which would smooth peaks and dips, are left out.", "A reflectance is a flat surface's at normal incidence, and the colour is that of its mirror reflection in daylight. They and ε are means over polarisations. The film is free-standing and has that mean ε, and the sunlight is AM1.5G. The sphere is far smaller than the wavelength, and a value for a range is a mean over photon energy.", "The lowest plasmon is taken as the first energy at which ε₁ rises through zero with an ε₂ under 2, or under 5 if that zero is sharp. The strongest peak of energy loss can lie far higher. Over 8 eV ε₁ often grazes zero, so the plasmon can be many eV wide, and another zero could have counted. Its energy hasn't been tested against measurement."], "structure": {"cell": {"a": 3.878, "b": 6.554, "c": 5.837}, "sites": [["Rh", "2a", 0, 0.0453, 0], ["Rh", "2b", 0.5, 0.4545, 0.0117], ["Sn", "2a", 0, 0.3392, 0.3052], ["Sb", "2b", 0.5, 0.1669, 0.703]], "relaxed_in": "r²SCAN", "starting_structure": "a calculated one from the Open Quantum Materials Database"}, "values": {"unscreened_plasma_energy_of_free_electrons_eV": 3.47, "least_unscreened_plasma_energy_over_polarisations_eV": 2.6, "polarisation_of_plasmon_and_onset": "along a", "lowest_plasmon_eV": 17.86, "interband_onset_eV": null, "reflectance_percent": {"450 nm": 47, "550 nm": 51, "633 nm": 54, "650 nm": 54}, "permittivity_at_633_nm": {"ε1": 5.0, "ε2": 23}, "interband_ε2": {"0.5 eV": 7.1, "0.75 eV": 14, "1 eV": 25, "1.25 eV": 27, "1.5 eV": 24, "2 eV": 22, "3 eV": 15, "5 eV": 12}, "colour_CIELAB": {"L*": 77, "a*": 1, "b*": 5, "C*": 5}, "sunlight_absorbed_by_an_opaque_piece_percent": 48, "daylight_through_a_10_nm_film_percent": 25, "width_of_hyperbolic_range_eV": 0.02, "absorption_of_a_small_sphere_in_water_um2_per_um3": {"400 to 700 nm": 13, "700 to 1350 nm": 3.4}, "mean_interband_ε2_from_800_to_2500_nm": 21}, "ground_state": {"method": "r²SCAN", "program": "dft", "energy_above_hull_meV_per_atom": 0, "magnetic_order": "none"}, "notes_on_the_results": {"notes": ["The free electrons' plasma energy is 3.47 eV (4.6 along a, 2.8 along b and 2.6 along c). The plasmon is given for light polarised along a, where the crystal conducts best. That polarisation's ε₁ first rises through zero at 0.69 eV, but with an ε₂ of 18 that is too damped to count as a plasmon. The lowest zero that is sharp, or has little loss, is the plasmon at 17.86 eV.", "Up to 8 eV, the mean ε₂ of the transitions between bands has a local peak of 27 at 1.2 eV. For light polarised along a, the ε₂ of the transitions between bands is already over 1 at 0.3 eV, the lowest energy that is looked at, so no onset is given. A clear window, in which it stays under 1 just above the plasmon, is looked for only where the plasmon lies under 5 eV.", "At 633 nm, by axis, ε is −3.8 + 21i along a, 3.2 + 33i along b and 16 + 14i along c. Depending on the polarisation, it reflects 58% along a, 60% along b and 44% along c, a contrast of 16 points.", "The absorption of a small sphere of it in water has no strong, clear peak between 0.5 and 5 eV, but rises to 43 μm² per μm³ by 5 eV. The sphere's plasmon needs ε₁ near −3.5 and a small ε₂.", "From 1.25 eV to 3.01 eV, ε₁ is negative for one polarisation and positive for another, and that is the widest of several such stretches. But to count as hyperbolic it has to be larger in size than ε₂ in both, and no such range is 0.05 eV wide. Within that stretch it comes nearest at 1.48 eV, where ε is −7.6 + 29i along a, 16 + 33i along b and 18 + 12i along c."]}, "run_times": {"this_property": ["r²SCAN single point with independent-particle optics (8 atoms, 400 k-points, 64 empty bands, k·p interpolation between the k-points): 66 min on 4 vCPUs (AMD EPYC)."]}}